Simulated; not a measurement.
{"formula": "C22H18CuN2O18Yb2", "space_group": "P-1", "property": "refractive index and optical absorption", "method": {"name": "r²SCAN+rVV10 by independent particles, moved to HSE06's gap, without excitons, local fields, phonons or spin–orbit coupling", "program": "dft", "known_error": "We have no test on compounds of ytterbium, and in our tests on 54 other crystals with direct gaps over 1.2 eV, it missed the refractive index measured below the gap by 3% on average."}, "notes": ["Spin–orbit coupling, which is left out, splits a partly filled f shell, and may change the gap and this spectrum markedly.", "The onsets share the error of HSE06's gap. In our tests on 44 magnetic insulators of 3d metals, HSE06 missed the measured gap, mostly an edge of absorption, by 0.7 eV on average, and was usually too wide.", "Coordinates of k are in the reciprocal axes of the conventional cell.", "The remaining notes are on the crystal's structure and ground state.", "r²SCAN binds trivalent Yb too weakly, by about 0.6 eV for each Yb atom beyond its usual error, and divalent YbCl₂ by 0.4, in our tests against measurement. It also puts Yb's filled 4f levels too high, which narrows the gap of a compound of divalent Yb or closes it. r²SCAN binds monovalent Cu in oxides too weakly against divalent Cu and the metal, by about 0.1 eV for each Cu atom in our test against measurement. So it makes Cu₂O unstable against CuO and Cu, though the real one is stable.", "Beside the open 4f shell of trivalent Ce, Eu or Yb, the gap in r²SCAN+rVV10 usually opens at the 4f levels, and was 4 to 8 times too narrow in our tests on five oxides.", "r²SCAN+rVV10 can choose the wrong magnetic order, or give one to a crystal that really has none."], "caution": "Some of these results are doubtful; see the notes after them.", "structure": {"cell": {"a": 6.455, "b": 7.861, "c": 12.916, "alpha": 102.68, "beta": 91.3, "gamma": 101.46}, "sites": [["N", "2i", 0.2137, 0.8899, 0.0498], ["H", "2i", 0.0037, 0.9465, 0.3666], ["H", "2i", 0.0767, 0.6302, 0.9799], ["H", "2i", 0.1023, 0.2244, 0.2963], ["H", "2i", 0.146, 0.8279, 0.2723], ["H", "2i", 0.1523, 0.3027, 0.4207], ["H", "2i", 0.2153, 0.8893, 0.5162], ["H", "2i", 0.3793, 0.9942, 0.4295], ["H", "2i", 0.3597, 0.5101, 0.0601], ["H", "2i", 0.3326, 0.2753, 0.8348], ["Yb", "2i", 0.4302, 0.5748, 0.6497], ["Cu", "1a", 0, 0, 0], ["C", "2i", 0.0875, 0.8362, 0.3513], ["C", "2i", 0.0731, 0.3313, 0.6496], ["C", "2i", 0.209, 0.7159, 0.0312], ["C", "2i", 0.2694, 0.8722, 0.436], ["C", "2i", 0.2739, 0.9205, 0.7757], ["C", "2i", 0.3522, 0.1974, 0.1179], ["C", "2i", 0.369, 0.6521, 0.0737], ["C", "2i", 0.3726, 0.0087, 0.1114], ["C", "2i", 0.3873, 0.7226, 0.4155], ["C", "2i", 0.4591, 0.045, 0.8447], ["C", "2i", 0.4618, 0.2277, 0.8663], ["O", "2i", 0.0932, 0.926, 0.8058], ["O", "2i", 0.1301, 0.3694, 0.5619], ["O", "2i", 0.1587, 0.4308, 0.7363], ["O", "2i", 0.2028, 0.2188, 0.0598], ["O", "2i", 0.2152, 0.2882, 0.3518], ["O", "2i", 0.3125, 0.8271, 0.6877], ["O", "2i", 0.4422, 0.6686, 0.3234], ["O", "2i", 0.43, 0.6464, 0.4885], ["O", "2i", 0.481, 0.3243, 0.1752]], "relaxed_in": "r²SCAN+rVV10", "starting_structure": "a measured one from the Crystallography Open Database"}, "values": {"refractive_index_at_long_wavelengths": 1.65, "electronic_permittivity": 2.71, "refractive_index_at_589_nm": 1.67, "refractive_index_at_589_nm_by_polarisation": {"at 39° from c": 1.55, "at 25° from b": 1.66, "at 53° from c": 1.8}, "birefringence_at_long_wavelengths": 0.211, "birefringence_at_589_nm": 0.245, "abbe_number": 32, "onset_of_direct_absorption_at_1_per_μm_eV": 3.9, "onset_above_band_gap_eV": 0.01, "onset_of_direct_absorption_at_10_per_μm_eV": 3.9, "direct_absorption_at_589_nm_per_μm": 0, "efficiency_of_an_ideal_solar_cell_0.5_μm_thick_by_direct_absorption_percent": 0.1}, "ground_state": {"method": "r²SCAN+rVV10", "program": "dft", "energy_above_hull_meV_per_atom": 155, "magnetic_order": "ferrimagnetic", "kind_of_order_is_decided_in_this_method": false}, "notes_on_the_results": {"notes": ["The shift to HSE06's gap, of 3.62 eV, is probably set by d or f levels. It would then be false for the other transitions, and this spectrum far from the real one.", "Every transition is moved up by 3.62 eV, which makes the least direct gap 3.90 eV, as in HSE06. That is also its band gap, to within 0.02 eV.", "The transition across r²SCAN+rVV10's least direct gap, at the zone-boundary point k = (0.5, 0, −0.5), is weak: its Kane energy 2|p|²/m is 0.01 eV, as a mean over polarisations. No transition at that point up to 3.0 eV higher has a mean Kane energy of 1 eV. But absorption is strong just above that gap, so the transition across the least direct gap doesn't describe the edge.", "Some polarisation reaches 1 per μm at 3.90 eV, but from 4.10 to 4.55 eV none does, and only at 5.24 eV do they all. The first polarisation lies at 49° from c and the last at 36° from c, 38° apart. In between, the strongest absorption falls back to 0.00 per μm, at 4.15 eV.", "Up to 11 eV, the mean ε₂, smoothed by 0.1 eV, has peaks of 0.23 at 5.3 eV, 2.3 at 8.4 eV and 2.2 at 10.4 eV.", "The shift exceeds the gap that it corrects, so the strength of the absorption near the edge is uncertain. Where that absorption is strong, the index is uncertain too, even at long wavelengths. In a magnet one shift for all transitions is crude, and those within an ion's own shell, which colour many such crystals, are missing. Local fields would lower the index and the absorption most for light polarised perpendicular to its layers. In our tests on four layered semiconductors, that index less the one within the layers was 0.2 to 0.6 too high, so a large birefringence may be half the real one, and a small one many times too small or of the wrong sign. r²SCAN+rVV10 misplaces the f levels of Yb, so the transitions from or to them are unreliable.", "A weaker band lies below the main absorption, and the onset at 1 per μm may be either's.", "The remaining notes are on the crystal's structure and ground state.", "The magnetic order is undecided, since the lowest states are too close to rank with confidence.", "The ground state's band edges weren't searched for again with spin–orbit coupling, so its gap with that may be too wide."]}, "run_times": {"this_property": ["HSE06 single point with band energies (63 atoms, 18 k-points, bands at 7 k-points, spin-polarised): 56 min on 32 vCPUs (AMD EPYC).", "r²SCAN+rVV10 single point with independent-particle optics, 2 runs (63 atoms, 64 k-points, spin-polarised): 8.4 min (1 k-point for the optics, 80 empty bands) and 66 min (162 empty bands, k·p interpolation between the k-points) on 16 vCPUs (AMD EPYC).", "Together these used 50 vCPU-hours."]}}